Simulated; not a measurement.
{"formula": "Ti5Co2", "space_group": "C2/c", "property": "orbital make-up of the electronic states", "method": {"name": "r²SCAN, with Löwdin's projections of the states", "program": "our DFT code", "known_error": "In our tests on 61 crystals, our DFT code and VASP agreed within 0.05 eV on a centre and 1 point on a share nine times in ten, but another choice of orbitals often changes a share by 10 to 60% of itself, and typically moves a centre by 0.1 eV, or by 0.3 for an early metal's d and 0.7 for a metal's p."}, "notes": ["Our DFT code projects the states on free atoms' orbitals, made orthogonal by Löwdin's method, and our own script averages over energy, so counts and shares are approximate.", "A shell's centre is the mean energy of the middle 80% of its filled states, over all its element's atoms, and its marks are the means around their 10% and 90% points. Its count includes its share of the bonds, so a formally empty shell has one too.", "Energies are from the Fermi level, and states are counted down to −12 eV, or −17 for Ti 3d. A shell may have gaps between its marks, so its centre is a mean and needn't be a level. Weight in a distant band can pull a mark far out, and the centre too.", "Densities of states are of both spins, and are converged to about 5%, except beside narrow peaks and in dips. Those at the Fermi level are averaged over about 0.1 eV, so beside a steep edge they take in its tail.", "The rest of the states lies in shells that aren't named, such as most elements' outer s, or in no orbital, as between the atoms. Most metals' empty p shells aren't projected on, so their neighbours' counts and shares take in part of that weight.", "The remaining notes are on the crystal's structure and ground state.", "r²SCAN puts the magnetic metals Cr, Fe and Co too low in energy beside many of their compounds, so one that has been made can seem unstable, most of all where that element is among its competing phases."], "structure": {"cell": {"a": 13.648, "b": 5.577, "c": 5.618, "beta": 92.93}, "sites": [["Ti", "4e", 0, 0.0338, 0.25], ["Ti", "8f", 0.0916, 0.3703, 0.9574], ["Ti", "8f", 0.2242, 0.0522, 0.2804], ["Co", "8f", 0.1131, 0.2272, 0.5329]], "relaxed_in": "r²SCAN", "starting_structure": "a calculated one from the Alexandria database"}, "values": {"filled_shells": {"Ti 3d": {"electrons_per_atom": 2.9, "centre_eV": -1.72, "lower_mark_eV": -3.3, "upper_mark_eV": -0.3}, "Co 3d": {"electrons_per_atom": 7.9, "centre_eV": -2.24, "lower_mark_eV": -3.1, "upper_mark_eV": -1.2}}, "states_at_the_fermi_level_per_eV_per_atom": 0.48, "mean_states_per_eV_per_atom_in_ranges_from_the_fermi_level": {"−1.5 to 0 eV": 0.97, "−0.3 to 0 eV": 0.8, "0 to 0.3 eV": 0.57, "0 to 1.5 eV": 1.4}, "shares_at_the_fermi_level_percent": {"Ti 3d": 69, "Co 3d": 15, "the rest": 16}, "states_at_the_fermi_level_per_eV_per_atom_of_its_element": {"Ti 3d": 0.47, "Co 3d": 0.26}}, "ground_state": {"method": "r²SCAN", "program": "our DFT code", "energy_above_hull_meV_per_atom": 108, "magnetic_order": "none"}, "notes_on_the_results": {"notes": ["Within 1.5 eV of the Fermi level the density of states, per eV and atom and averaged over about 0.1 eV, is highest (1.77) at +0.50 eV. Within 1.5 eV of the Fermi level it is lowest (0.46) at +0.05 eV."]}, "run_times": {"this_property": ["Our DFT code, r²SCAN single point with density of states (14 atoms, 7×7×7 k-mesh, 2,028-point k-mesh for the density of states): 1.9 min on 16 vCPUs (Intel Xeon)."]}}